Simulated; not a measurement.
{"formula": "GaP", "space_group": "F-43m", "property": "the optical frequencies, with the atoms that move in each", "method": {"name": "lattice dynamics at Γ, starting from the crystal as relaxed in PBE", "program": "our DFT code", "run_in": "PBE", "as_run": ["Our DFT code calculated the vibrations at Γ by perturbation theory in PBE, for the relaxed crystal."], "in_general": "The harmonic frequencies at the zone centre of the primitive cell are calculated in the ground state's own method and magnetic order, for a metal or an insulator. They leave out the longitudinal shift, anharmonicity and the rest of the zone, so they can't show that a crystal is stable. Against 15 or more crystals' measurements, r²SCAN's and HSE06's highest frequency was typically 2 or 3% off, more if soft. Our DFT code gives the force constants, or VASP the forces on displaced atoms, from which our own scripts take them. The scripts impose the crystal's symmetry and the acoustic sum rule, and find the modes."}, "notes": ["Our DFT code calculated the vibrations at Γ by perturbation theory in PBE, for the relaxed crystal."], "structure": {"cell": {"a": 5.506}, "sites": [["Ga", "4a", 0, 0, 0], ["P", "4c", 0.25, 0.25, 0.25]], "relaxed_in": "PBE", "starting_structure": "a measured one from the Crystallography Open Database"}, "values": {"lowest_optical_vibration_at_Γ_in_cm⁻¹": 345, "highest_vibration_at_Γ_without_the_longitudinal_shift_in_cm⁻¹": 345}, "notes_on_the_results": {"notes": ["Optical vibrations at Γ in cm⁻¹: 345 (×3). Its kinetic energy is 69% P and 31% Ga. In a polar crystal these are the transverse frequencies.", "Each element's frequency in cm⁻¹, if one of its atoms moved in every primitive cell, all in step, with the other atoms held, as a root mean square over sites and directions: Ga 191 and P 287. That leaves out the forces between an atom and its own copies, the nearest 3.9 Å away, so an atom that moved alone could be far faster. The root mean square of all the frequencies at Γ, with the three acoustic ones as zero, is 244 cm⁻¹."]}, "run_times": {"this_calculation": ["Our DFT code, PBE DFPT Γ-point phonons with their ground state (2 atoms, 7×7×7 k-mesh): 13 s on 4 vCPUs (Intel Xeon)."]}}